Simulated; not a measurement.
{"formula": "NaAlO2", "space_group": "Pna2_1", "property": "refractive index and optical absorption", "method": {"name": "r²SCAN by independent particles, moved to HSE06's gap, without excitons, local fields, phonons or spin–orbit coupling", "program": "dft", "known_error": "In our tests on 54 crystals with direct gaps over 1.2 eV, it missed the refractive index measured below the gap by 3% on average, while Abbe numbers were about a quarter too high, and absorption near the edge was often only half the measured."}, "notes": ["The remaining notes are on the crystal's structure and ground state.", "The gap in r²SCAN is typically 20 to 30% too narrow, by our tests."], "structure": {"cell": {"a": 5.388, "b": 7.007, "c": 5.202}, "sites": [["Na", "4a", 0.0674, 0.1227, 0], ["Al", "4a", 0.0621, 0.6259, 0.0174], ["O", "4a", 0.0333, 0.5785, 0.3487], ["O", "4a", 0.1229, 0.1728, 0.4454]], "relaxed_in": "r²SCAN", "starting_structure": "a calculated one from the Materials Project"}, "values": {"refractive_index_at_long_wavelengths": 1.55, "electronic_permittivity": 2.41, "refractive_index_at_589_nm": 1.56, "refractive_index_at_589_nm_by_polarisation": {"along a": 1.57, "along b": 1.56, "along c": 1.57}, "birefringence_at_long_wavelengths": 0.008, "birefringence_at_589_nm": 0.009, "abbe_number": 58, "onset_of_direct_absorption_at_1_per_μm_eV": 6.38, "onset_above_band_gap_eV": 0.7, "onset_of_direct_absorption_at_10_per_μm_eV": 6.79, "direct_absorption_at_589_nm_per_μm": 0, "efficiency_of_an_ideal_solar_cell_0.5_μm_thick_by_direct_absorption_percent": 0.0}, "measured": ["Measured: refractive index 1.566 (at 589 nm)."], "ground_state": {"method": "r²SCAN", "program": "dft", "energy_above_hull_meV_per_atom": 0, "magnetic_order": "none"}, "notes_on_the_results": {"notes": ["Every transition is moved up by 1.06 eV, which makes the least direct gap 5.74 eV, as in HSE06. The band gap in HSE06 is 5.68 eV, and without phonons nothing is absorbed between the two.", "The transition across r²SCAN's least direct gap, at Γ, is forbidden or nearly so: its Kane energy 2|p|²/m is under 0.01 eV. The first transition at that point whose mean Kane energy is 1 eV or more lies 0.66 eV higher.", "Direct absorption that is under 1 per μm, but can still matter in a thick piece, begins at the least direct gap of 5.74 eV.", "Some polarisation reaches 1 per μm at 6.28 eV, and at 6.45 eV all of them do, a spread of 0.18 eV. By axis, it is first reached at 6.42 eV along a, 6.45 eV along b and 6.28 eV along c.", "Up to 13 eV, the mean ε₂, smoothed, has peaks of 2.5 at 10.7 eV and 2.3 at 12.3 eV.", "The onsets share the error of HSE06's gap. In our tests on crystals other than halides to which it gave 4 to 6 eV, HSE06 missed 14 measured band gaps by 0.4 eV on average, nearly always too narrow, and 28 edges of absorption by as much, either way."]}, "run_times": {"this_property": ["HSE06 single point with band energies (16 atoms, 36 k-points, bands at 6 k-points): 18 s on 16 vCPUs (AMD EPYC).", "r²SCAN single point with independent-particle optics, 2 runs (16 atoms, 96 k-points): 21 s (1 k-point for the optics, 29 empty bands) and 2.6 min (45 empty bands) on 4 vCPUs (AMD EPYC).", "Together these used 17 vCPU-minutes."]}}